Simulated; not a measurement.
{"formula": "ScNpO3", "space_group": "Pnma", "property": "relaxed structure and formation energy", "method": {"name": "r²SCAN+U (U = 1 eV on Np)", "program": "dft", "known_error": "On 18 oxides and halides of Np and Pu in our tests, each left out of the fit of its elements' energies, it missed measured formation enthalpies by 0.04 eV per atom on average, but, partly against estimated enthalpies, it put some halides 0.05 to 0.27 too low."}, "notes": ["A learned potential took the relaxation's first steps, and DFT finished it. No distortion of lower symmetry was looked for, except any that an order of spins or orbitals brings, so the crystal may be unstable against one.", "The values with spin–orbit coupling rest on a further run, with no atom moved and the spins started along c. All the others leave it out.", "The hull is built from a list of measured and predicted phases of these elements, in the same method. Most of those were relaxed by a learned potential and then loosely by DFT, which in a few left the potential's cell as it was.", "The energies of the metals with a U, and of O₂, F₂ and Cl₂, each have a shift that is fitted to measured formation enthalpies.", "A label such as O1 counts that element's sites, in the structure's order.", "The formation energy is relative to hcp Sc (ferromagnetic in r²SCAN, unlike the real metal; the moments lower that metal by about 40 meV per Sc atom), Np's fitted energy and O₂'s fitted energy.", "Our list of phases has no other structure of this formula, so none was compared.", "The moments on neptunium are the spins alone, without the orbital moment, which opposes the spin and is usually as large or larger. The real moments on neptunium, and their order, may be quite different, or they may vanish.", "Neptunium has no stable isotope, so this crystal is radioactive.", "The formation energy isn't corrected for spin–orbit coupling.", "In our tests on NpO₂ and PuO₂, the gap in r²SCAN+U was 0.9 to 1.4 eV too narrow (against the measured gaps in McCleskey et al., J. Appl. Phys. 113, 013515, 2013).", "With spin–orbit coupling a gap in r²SCAN+U is usually too narrow, so it needn't be nearer the real one than the gap without.", "r²SCAN+U can choose the wrong magnetic order, or give one to a crystal that really has none."], "caution": "Some of these results are doubtful; see the notes after them.", "structure": {"cell": {"a": 5.823, "b": 8.013, "c": 5.588}, "sites": [["Sc", "4a", 0, 0, 0], ["Np", "4c", 0.053, 0.25, 0.4891], ["O", "4c", 0.4642, 0.25, 0.6034], ["O", "8d", 0.1945, 0.5521, 0.6925]], "relaxed_in": "r²SCAN+U (U = 1 eV on Np)", "before_relaxation": {"source": "a calculated one from the Open Quantum Materials Database", "space_group": "Pnma", "cell": {"a": 5.82, "b": 8.002, "c": 5.587}, "sites": [["Sc", "4a", 0, 0, 0], ["Np", "4c", 0.0541, 0.25, 0.4881], ["O", "4c", 0.4658, 0.25, 0.602], ["O", "8d", 0.1962, 0.5521, 0.6945]]}}, "values": {"formation_energy_eV_per_atom": -3.719, "energy_above_hull_meV_per_atom": 0, "band_gap_eV": 2.25, "gap_is_direct": false, "least_direct_gap_eV": 2.33, "density_g_per_cm3": 8.41, "volume_Å3_per_atom": 13.04, "magnetic_order": "antiferromagnetic", "kind_of_order_is_decided_in_this_method": true, "net_moment_μB_per_formula_unit": 0.0, "band_gap_with_spin_orbit_eV": 1.92, "dimensions_of_bonding": 3, "is_polar": false, "nearest_neighbours_Å": {"Sc–O": 2.1, "Np–O": 2.33}, "neighbours": {"Sc": "6 O (4 at 2.10 and 2 at 2.12 Å) [ScO₆ octahedron]", "Np": "8 O at 2.33 to 2.80 Å [1 more O at 3.35 Å]", "O1": "2 Sc at 2.10 Å (146° apart) and 2 Np at 2.33 and 2.48 Å", "O2": "2 Sc at 2.10 and 2.12 Å (146° apart) and 3 Np (1 at 2.37, 1 at 2.72 and 1 at 2.80 Å)"}, "shortest_distances_of_other_pairs_Å": {"Sc–Np": 3.28, "Np–Np": 3.95}, "lowest_mixture_of_other_formulas": [{"formula": "Sc2O3", "space_group": "Ia-3", "share_of_atoms": 0.5, "formation_energy_eV_per_atom": -3.946, "structure_is_from": "the Materials Project"}, {"formula": "Np2O3", "space_group": "Ia-3", "share_of_atoms": 0.5, "formation_energy_eV_per_atom": -3.405, "structure_is_by_analogy": true}], "energy_above_that_mixture_meV_per_atom": -44}, "notes_on_the_results": {"notes": ["Through its 6 O, Sc shares faces with 2 Np, edges with 4 Np, and corners with 6 Sc (Sc–O–Sc 146°) and 2 Np. Through its 8 O, Np shares faces with 2 Sc, edges with 4 Sc and 4 Np, and corners with 2 Sc and 6 Np.", "The relaxed crystal is itself among the listed phases, one from OQMD.", "Occupations of the f shells' natural orbitals, out of 1 for each spin, with U = 1 eV on Np: Np, majority 0.99 × 2, 0.98, 0.97, 0.04, 0.03 × 2 and minority 0.04, 0.03 × 2, 0.02 × 3, 0.01. These 5f orbitals are found without spin–orbit coupling, which would mix them, so the real states are combinations of them.", "The electrons with a U may settle in several states, and this is the lowest that a search found in this cell.", "The band gap is indirect, from the zone-boundary point k = (0.5, 0, 0) to Γ. The least direct gap lies at Γ. Here k is in the reciprocal axes of the conventional cell."]}, "run_times": {"relaxation_and_ground_state": ["The learned potential PET-OMat, first guess at the structure, which DFT may not use (20 atoms): 10 s on 4 vCPUs (Intel Xeon).", "r²SCAN+U single point, 11 runs (20 atoms, spin-polarised): from 42 s to 97 s (both of those: 24 k-points, light settings) on 4 vCPUs, summing to 12 min.", "r²SCAN+U single point, 11 runs (spin-polarised): from 23 s (40 atoms, 12 k-points, light settings) to 97 s (20 atoms, 150 k-points) on 16 vCPUs, summing to 8.6 min.", "r²SCAN+U search for the lowest filling of the orbitals, 2 runs (20 atoms, 12 k-points, spin-polarised, light settings): 52 to 90 s each on 4 vCPUs (Intel Xeon).", "r²SCAN+U relaxation (20 atoms, 36 k-points, spin-polarised, 7 steps): 78 s on 16 vCPUs (Intel Xeon).", "r²SCAN+U single point with band energies, 3 runs (20 atoms, 150 k-points, spin-polarised): from 65 s (bands at 7 k-points) to 3.5 min (bands at 72 k-points) on 16 vCPUs, summing to 6.6 min.", "r²SCAN+U single point with band energies (20 atoms, 24 k-points, bands at 13 k-points, spin-polarised): 2.5 min on 4 vCPUs (Intel Xeon).", "r²SCAN+U+SOC single point with band energies, 2 runs (20 atoms, 24 k-points): 2.3 min (bands at 13 k-points) and 18 min (with a search for the band edges over many further k-points) on 16 vCPUs.", "Together these used 11 vCPU-hours."]}}